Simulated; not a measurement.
{"film": "Ru", "face": "Ru(10-15)", "precursor": "Ru(Me-amd)2(CO)2", "co_reactants": ["O2", "H2"], "abbreviations": {"HMe-amd": "N,N'-dimethylacetamidine, C4H10N2", "Me-amd": "N,N'-dimethylacetamidinate, C4H9N2"}, "about": "A calculated cycle of thermal atomic layer deposition (ALD), in growth on one face of the film itself, so it says nothing of nucleation on another material. Its values are calculated, and use a measurement only where they say so. The precursor and the process may never have been tried, and volatility wasn't calculated. * marks an adsorbed species, (g) a gas and (s) a solid. Formulas show which atoms are joined, and no multiple bonds.", "caveat": "In rev-vdW-DF2's tests of this slab with Cl, CO and an adatom, a finer k-mesh than the energies' moved an energy of adsorption by up to 0.01 eV (0.6%), a wider cell (where the site was the same) by 0.01 eV (0.6%), and more held layers by 0.13 eV (7.0%), where the percentages are of those energies' mean size.", "series": ["Thermal ALD on Ru(10-15) with O2 and then H2, in which the metal's precursor changes", "Thermal ALD on Ru(10-15) from Ru(Me-amd)2(CO)2, in which the co-reactant changes", "Thermal ALD from Ru(Me-amd)2(CO)2 and O2 and then H2, in which the film or its face changes"], "conditions": "Ru(Me-amd)2(CO)2 at 10 Pa for 2 s, then O2 at 100 Pa for 10 s, then H2 at 100 Pa for 10 s, each followed by 5 s in vacuum.", "method": {"slab": "The slab was cut from the crystal at rev-vdW-DF2's lattice (a = 2.711, c = 4.276 Å), and is 7.2 Å thick, with its lowest 50% of atoms held. It has narrow (0001) terraces, between steps of both close-packed sorts.", "dft": "Plane-wave PAW DFT in our DFT code. Each adsorbed fragment and each step was calculated alone on a slab about 11 to 14 Å wide. Learned potentials proposed poses and paths, and rev-vdW-DF2 gave the structures and the adsorbates' harmonic vibrations. r²SCAN+rVV10, optB88-vdW and RPBE are single points on those. optB88-vdW is close kin to rev-vdW-DF2, so their agreement shows little. RPBE has no dispersion, and can leave a molecule unbound on those structures, which acts as a false barrier to its landing, so its kinetics means little for bulky precursors.", "network": "The steps were listed by rule: the loss of each ligand, the scissions of small fragments, chosen transfers of H and of ligands, and the ways to volatile products. A step outside that list may be faster. A metal complex or silane that any of our cycles doses is taken only in the pose in which it lands, even where a step makes it on the face. Some have a form that is lower by 0.2 to about 2 eV, so such a step can be far too slow. A larger ligand breaks down only by the one or two routes that a rough search with the learned potential PET-MAD found easiest, and takes H in one order. That choice matters: for one Ru precursor, adding other cycles' carbon fragments cut the growth 7 to 600 times, and the precursor's own deposition thousands of times.", "rates": "Harmonic transition-state theory, on the adsorbates' own modes less a saddle's lowest, with those under 50 cm⁻¹ raised to that, and ideal gases with their full entropy. There's no tunnelling, and equivalent paths count once. Diffusion and a molecule's landing in its adsorbed state are assumed to have no barrier. An atom joins or leaves a solid, with no barrier, as a bare adatom. On a flat face a lone one usually lies well above the solid, so the last ligand may leave more easily at a real step or island. A metal atom can also do so with one of the face's O, as at a kink, and in a further run with one halogen. Either can give etching, which may or may not be real. Where DFT's layers of a compound film's own elements, or of Al or Zn, gather into islands, atoms also pass straight between those and the solids, which can speed etching as well as growth, though a step's values are a lone adatom's. Other atoms first have to leave theirs.", "simulation": "Our own mean-field rate equations, with 15 sites a nm² and nothing fitted to measurements, ran from the clean face for up to 100 cycles. Residues can go on building up for thousands, so even a growth that isn't marked as still changing may later fall, or stop. By-products never return, one with a metal, Si or B but no C or H leaves no faster than its vapour pressure in that functional allows (where it isn't also a reactant, and the calculated solids and 100 Pa of O2 can make it up; RPBE's is often many powers of ten above the others', and can give false etching), and the face keeps its structure. In a cycle, residues stay on top and block the face, and a solid that their chemical potentials favour is only noted. The precursor was also run by itself, on the steps that all its cycles on this face share, and once more with its metal's carbides, nitrides, oxides and phosphides free to grow and one atomic layer of the film within reach. Any carbon of its own can also become graphite, with no barrier, in a third such run, and in no other. In those three its own O, and its N except on a nitride, are crowded as its other fragments are. No other solid has a surface of its own, so the model can miss the growth of an oxide that ends a real window. The cycles ended sooner only where they repeated exactly, or were very slow to integrate. Any others are marked as still changing if their deposit varied by over 5% plus 0.005 atoms a nm² in the last 30, unless they swing. A swing's mean can depend on the time steps. Bare foreign adatoms that are under 1e-20 a site name no solid, unless the face also holds islands of them, or bare carbon chains.", "crowding": "A fragment's binding weakens as in DFT's layers of it, or of one with the same two or more atoms other than H, and steeply beyond the densest, which a small cell can make too sharp for a large ligand. Any other, and NH3, is raised by the layer's spreading pressure times its van der Waals footprint, and if it's volatile by at most its binding. Any attraction in DFT's layers is left out, unless single atoms gather into islands. A gas with a calculated vapour pressure counts as volatile above 1e-4 Pa, a sharp switch that can itself start or stop the growth. Only this cycle's own layers lend their curves, so another cycle on this face may crowd the same fragment differently. A molecule that may lie on top of the layer takes almost no room, so one that evaporates slowly can pile up past a layer. A metal complex's saddle is raised as its reactants are, and any other by the mean of its two sides. There are no hydrogen bonds between unlike species, so NH3 and H2O are hindered too much. In 5678 of our rev-vdW-DF2 calculations of a fragment or a saddle in a layer of another, made after this rule was chosen, the mean rise was 0.52 eV, and 0.80 eV by this rule, whose mean error was 0.50 eV (77% of the rises' mean size). 40% of those layers were of O, CO, Cl or F, and 75% on pure metals. A full layer can jam, since a step's products need their whole size in it, which can give a false lack of growth. Growth can be very sensitive to those sizes: making one residue 7% smaller cut one cycle's a hundredfold, and giving fragments that differ only in H their own sizes, in place of one, moved some onsets by over 200 K, in several functionals alike. The model also assumes that H crowds only H, that bare metal atoms crowd only each other, that a co-reactant's own O, N, halogen, Si, B, Al or Zn species crowd only each other (but for O beside a halide or oxide precursor), and that all the rest crowd each other. In DFT's layers those groups do crowd each other. The assumption stands in for a real layer's defects and for reactions on top of it, so the groups' amounts can add up to more than a real face holds. One further run has a single group. Where a layer was calculated in two cells, and its lone fragment binds more strongly in the wider one than in the narrower, that gain is left out, as is any smaller repulsion. Here an adsorbed metal atom with two or more O and nothing else is crowded as those O are, since by its footprint it would take the place of a layer of O. DFT's few cells of such oxides among O crowd them less than that, so their escape may be underestimated."}, "checks_against_measurements": ["This model missed our pass mark against published processes (70% of each outcome right, and temperatures within 50 K, better than guessing their median and 75% in order). So did an earlier version, whose cases guided its changes. It ran at its own doses, on flat faces, and is fitted to no case, but wasn't built blind to any. Growth counted, self-limited or not, at any temperature that the paper tried, unless one foreign solid stayed favoured. The figures are rev-vdW-DF2's. Its new cases are too few for a pass. Of 6 processes that grew the metal, it grew it in 3, but all of those are just old cases with one more dose. In 6 that grew an oxide or a nitride, it grew no metal, but nothing else either. For 7 precursors, its temperatures of decomposition were a mean 219 K from the published ones (42% of the absolute temperature; +162 K with its sign), or 120 K (23%; +40 K) if their carbon can become graphite, against 85 K for guessing their median. Many of the published ones are only upper bounds, and one is disputed. On the old cases, which are no test of the changes, it grew the metal in 19 of the 24 that did (RPBE in 4, and rev-vdW-DF2 in 2 if every adsorbate crowds every other), and wrongly in 3 of the 11 that didn't. It was off by 78 K (16%; +58 K) in 18 lowest reported temperatures of growth, against 47 K for guessing, and by 267 K (50%; +255 K) in 8 of decomposition, or 126 K (24%; +37 K) with graphite, against 86 K. Temperatures outside 50 to 650 °C count as those ends, and without graphite 9 of the 15 precursors didn't decompose below 650 °C. Most of the processes that grew the metal burn the ligands of Ru, Rh or Ir, and none confirms the model's growth from a chloride, or of a silicide or an aluminide.", "Against the tabulated enthalpies of 26 whole reactions of 12 precursors (halides, carbonyls and RuO₄), for each molecule of precursor, the mean absolute error was 1.57 eV (47% of the mean size) in rev-vdW-DF2, 1.59 (47%) in r²SCAN+rVV10, 1.94 (57%) in optB88-vdW and 1.76 (52%) in RPBE. Every one was too far uphill in every method, so the methods' spread doesn't show this error. VASP repeated three of them in all but RPBE, and was a further 0.05 to 0.36 eV uphill (2% to 13% of the error). In rev-vdW-DF2, 93 differences between them of over 0.3 eV (5.1 on average) were 15% off, and 95% had the right sign. So rev-vdW-DF2 missed our pass mark (0.5 eV and 15%). For 3 that burn two precursors' ligands, the mean absolute error was 5.53 eV (8.9% of the mean size) in rev-vdW-DF2, 4.46 (7.1%) in r²SCAN+rVV10, 5.67 (9.1%) in optB88-vdW and 4.88 (7.8%) in RPBE. So rev-vdW-DF2 missed our pass mark (the same).", "Against 15 barriers of small molecules on Ru, Rh, Ir and NiAl, derived from measurements (three are those of functionals that match molecular beams, one of them RPBE), the mean absolute error was 0.41 eV (46% of the mean size) in rev-vdW-DF2, 0.50 (55%) in r²SCAN+rVV10, 0.35 (39%) in optB88-vdW and 0.16 (18%) in RPBE. On average rev-vdW-DF2 put the 7 from the gas 0.56 eV (77%) too low, the 5 splittings on the surface 0.29 eV (31%) too low and the 3 recombinations 0.28 eV (22%) too high. In rev-vdW-DF2, 29 differences between them of over 0.2 eV (0.87 on average) were 58% off, and 86% had the right sign. So rev-vdW-DF2 missed our pass mark (0.2 eV and 25%, with differences under 50% off and 85% right in sign). RPBE met it. Trends between faces are barely tested. No measured case had a halogen, a precursor or a large ligand, or was on Mo or a silicide.", "Against 9 binding energies of H, O and small molecules on Ru, Rh and Ir, derived from measurements, the mean absolute error was 0.33 eV (29% of the mean size) in rev-vdW-DF2, 0.49 (43%) in r²SCAN+rVV10, 0.33 (29%) in optB88-vdW and 0.29 (25%) in RPBE. In rev-vdW-DF2, all of them were too strong. RPBE's error is mostly that of NH₃ and two alkanes, which it binds too weakly or not at all. In rev-vdW-DF2, 7 differences between them of over 0.2 eV (0.61 on average) were 25% off, and 100% had the right sign. So rev-vdW-DF2 missed our pass mark (0.2 eV and 25%, with differences under 50% off and 85% right in sign). Trends between faces are barely tested. No measured case had a halogen, a precursor or a large ligand, or was on Mo or a compound."], "this_network": {"fragments": 96, "steps": {"with a saddle": 181, "with no saddle on their lowest proposed path": 2, "with an estimated top": 3}, "layers": 17}, "how_steps_are_given": "Each functional's list is the reaction energy and the barrier (electronic, in eV), and log10 of the rate constant per second at 200, 300 and 400 °C. All are for the bare face, and count from reactants that lie apart, so crowding changes them. A rate is the constant times each reactant's coverage, and a landing's is for one site at its dose's pressure. The bonds and the prefactor are rev-vdW-DF2's, and the prefactor goes with the electronic barrier at 300 °C. The lists of fastest steps rank only scissions, chosen transfers and desorption, and not additions or most other reverse steps, which may be faster.", "cycle": {"simulation": "rev-vdW-DF2's at 250 °C", "outcome": "self-limited growth", "its last cycle's balance for each Ru atom, to two figures, without traces but with side reactions, which an endless supply of gas can make huge": "Ru(Me-amd)2(CO)2(g) + 1.6 O2(g) → Ru(s) + 1.5 CH3NC(CH3)NCH2(g) + 1.1 CO2(g) + 0.95 HCN(g) + 2 CO(g) + 1.5 H2(g) + 1.1 H2O(g)", "doubt": "For its gases to leave at 250 °C, the model's crowding has to weaken their binding: CH3NC(CH3)NCH2's by at least 1.6 eV. On a real face they may stay, or react in another way.", "route": "One closed route along that cycle's net flows, for one unit of Ru. Others run beside it, so its net reaction needn't be the balance. On balance this route takes up no H2.", "net": {"reaction": "Ru(Me-amd)2(CO)2(g) + 1/2 O2(g) → Ru(s) + 2 CH3NC(CH3)NCH2(g) + 2 CO(g) + H2O(g)", "electronic energy, and free energy at 200, 300 and 400 °C with each gas at 1 bar, in eV": {"rev-vdW-DF2": [2.21, -0.62, -1.15, -1.67], "r²SCAN+rVV10": [2.57, -0.26, -0.79, -1.31], "optB88-vdW": [2.25, -0.58, -1.11, -1.63], "RPBE": [1.4, -1.43, -1.96, -2.49]}, "agreement": "The functionals agree on the sign at 300 °C, where they differ by up to 1.17 eV, or 93% of its mean size.", "by_other_methods": {"about": "Enthalpy at 298 K, partly from measurement. The gases and the solid's free atoms are in each method, in Gaussians, with rev-vdW-DF2's vibrations. The atoms condense by their elements' measured enthalpies of sublimation (CRC Handbook, 2000), and a compound forms from its elements in rev-vdW-DF2. It has no spin–orbit coupling, whose lowering of a heavy atom would put deposition further downhill. No rate or simulation uses it. Against the tabulated enthalpies of 12 reductions of gaseous halides and oxides by H₂, the mean absolute error was 0.46 eV (20% of the mean size) in ωB97M-V, 0.55 (23%) in ωB97M(2) and 0.35 (15%) in CCSD(T). So ωB97M-V missed our pass mark (0.5 eV and 15%). On the 26 reactions by which the slabs' methods were checked, the mean absolute error was 0.72 eV (21% of the mean size) in ωB97M-V, 0.85 (25%) in ωB97M(2) and 0.32 (9.4%) in CCSD(T). On the 3 that burn ligands, the mean absolute error was 1.68 eV (2.7% of the mean size) in ωB97M-V, 1.68 (2.7%) in ωB97M(2) and 0.32 (2.1%) in CCSD(T) (on the 1 that gave a value). No scored case had Rh or Ir.", "enthalpy_at_25_°C_eV": {"CCSD(T)": 0.99, "ωB97M-V": 0.62, "ωB97M(2)": 1.46}}}, "doses": [{"dose": "Ru(Me-amd)2(CO)2", "sum": "Ru(Me-amd)2(CO)2(g) → Ru(s) + 2 CH3NC(CH3)NCH2(g) + 2 CO(g) + H2(g)", "steps": [{"step": "Ru(Me-amd)2(CO)2(g) → Ru(Me-amd)2(CO)2*", "rev-vdW-DF2": [-5.67, 0.0, 3.6, 3.6, 3.6], "r²SCAN+rVV10": [-6.44, 0.0, 3.6, 3.6, 3.6], "optB88-vdW": [-5.54, 0.0, 3.6, 3.6, 3.6], "RPBE": [-1.88, 0.0, 3.6, 3.6, 3.6]}, {"step": "Ru(Me-amd)2(CO)2* → Ru(Me-amd)(CO)2* + Me-amd*", "rev-vdW-DF2": [-1.55, 0.14, 11.5, 11.8, 12.0], "r²SCAN+rVV10": [-1.64, 0.12, 11.8, 12.0, 12.2], "optB88-vdW": [-1.56, 0.08, 12.2, 12.4, 12.5], "RPBE": [-2.07, 0.04, 12.5, 12.6, 12.7], "bonds_at_the_saddle": "Ru–N 2.56 Å", "log10_prefactor": 13.0}, {"step": "Ru(Me-amd)(CO)2* → Ru(Me-amd)(CO)* + CO*", "rev-vdW-DF2": [-0.17, 0.08, 12.0, 12.2, 12.3], "r²SCAN+rVV10": [-0.22, 0.09, 11.8, 12.0, 12.2], "optB88-vdW": [-0.1, 0.04, 12.4, 12.5, 12.6], "RPBE": [-0.2, 0.0, 13.0, 13.1, 13.1], "bonds_at_the_saddle": "Ru–C 2.26 Å", "log10_prefactor": 12.9}, {"step": "Ru(Me-amd)(CO)* → Ru(Me-amd)* + CO*", "rev-vdW-DF2": [-0.17, 0.15, 11.4, 11.6, 11.8], "r²SCAN+rVV10": [-0.23, 0.21, 10.7, 11.1, 11.4], "optB88-vdW": [-0.09, 0.1, 11.9, 12.1, 12.2], "RPBE": [0.1, 0.1, 11.6, 11.8, 12.0], "bonds_at_the_saddle": "Ru–C 2.36 Å", "log10_prefactor": 12.9}, {"step": "Ru(Me-amd)* → Ru* + Me-amd*", "note": "Its lowest proposed path had no saddle. Any further barrier is the height of a pose on that path over the lowest one.", "rev-vdW-DF2": [-0.16, 0.25, 11.0, 11.6, 12.0], "r²SCAN+rVV10": [-0.18, 0.3, 10.6, 11.2, 11.6], "optB88-vdW": [-0.17, 0.22, 11.4, 11.8, 12.2], "RPBE": [-0.17, 0.13, 12.4, 12.7, 12.9], "log10_prefactor": 13.8}, {"step": "Me-amd* → CH3NC(CH3)NCH2* + H*", "times": "2", "rev-vdW-DF2": [-0.16, 0.67, 7.3, 8.3, 9.0], "r²SCAN+rVV10": [-0.19, 0.7, 7.0, 8.1, 8.8], "optB88-vdW": [-0.1, 0.77, 6.3, 7.5, 8.3], "RPBE": [-0.09, 0.85, 5.5, 6.8, 7.7], "bonds_at_the_saddle": "C–H 1.54 Å", "log10_prefactor": 14.2}, {"step": "CH3NC(CH3)NCH2* → CH3NC(CH3)NCH2(g)", "times": "2", "rev-vdW-DF2": [3.74, 3.74, -20.5, -13.6, -8.9], "r²SCAN+rVV10": [4.12, 4.12, -24.5, -17.0, -11.7], "optB88-vdW": [3.71, 3.71, -20.1, -13.4, -8.6], "RPBE": [2.32, 2.32, -5.3, -1.1, 1.8], "log10_prefactor": 19.2}, {"step": "CO* → CO(g)", "times": "2", "rev-vdW-DF2": [2.17, 2.17, -6.0, -2.1, 0.7], "r²SCAN+rVV10": [2.4, 2.4, -8.5, -4.1, -1.1], "optB88-vdW": [2.03, 2.03, -4.6, -0.9, 1.7], "RPBE": [1.42, 1.42, 2.0, 4.5, 6.3], "log10_prefactor": 17.0}, {"step": "2 H* → H2*, with no saddle by assumption", "note": "Many starts of H2* fell apart as they relaxed on the learned potential PET-MAD, so the simulation lets it split and rejoin with no saddle, beside any path that has one. DFT didn't test that.", "reaction_energy_eV": {"rev-vdW-DF2": 0.68, "r²SCAN+rVV10": 0.75, "optB88-vdW": 0.67, "RPBE": 0.64}}, {"step": "H2* → H2(g)", "rev-vdW-DF2": [0.61, 0.61, 7.9, 9.0, 9.7], "r²SCAN+rVV10": [0.76, 0.76, 6.3, 7.6, 8.5], "optB88-vdW": [0.55, 0.55, 8.5, 9.5, 10.1], "RPBE": [0.41, 0.41, 10.0, 10.7, 11.1], "log10_prefactor": 14.3}, {"step": "Ru* → Ru(s)", "reaction_energy_eV": {"rev-vdW-DF2": -0.42, "r²SCAN+rVV10": -0.42, "optB88-vdW": -0.39, "RPBE": -0.36}}]}, {"dose": "O2", "sum": "1/2 O2(g) → O*", "steps": [{"step": "O2(g) → O2*", "times": "1/2", "rev-vdW-DF2": [-2.83, 0.0, 5.2, 5.1, 5.1], "r²SCAN+rVV10": [-2.8, 0.0, 5.2, 5.1, 5.1], "optB88-vdW": [-2.86, 0.0, 5.2, 5.1, 5.1], "RPBE": [-2.23, 0.0, 5.2, 5.1, 5.1]}, {"step": "O2* → 2 O*, with no saddle by assumption", "times": "1/2", "note": "Many starts of O2* fell apart as they relaxed on the learned potential PET-MAD, so the simulation lets it split and rejoin with no saddle, beside any path that has one. DFT didn't test that.", "reaction_energy_eV": {"rev-vdW-DF2": -3.57, "r²SCAN+rVV10": -3.83, "optB88-vdW": -3.57, "RPBE": -3.41}}]}, {"dose": "H2", "sum": "H2(g) + O* → H2O(g)", "steps": [{"step": "H2(g) → H2*", "rev-vdW-DF2": [-0.61, 0.0, 5.8, 5.7, 5.7], "r²SCAN+rVV10": [-0.76, 0.0, 5.8, 5.7, 5.7], "optB88-vdW": [-0.55, 0.0, 5.8, 5.7, 5.7], "RPBE": [-0.41, 0.0, 5.8, 5.7, 5.7]}, {"step": "H2* → 2 H*, with no saddle by assumption", "note": "Many starts of H2* fell apart as they relaxed on the learned potential PET-MAD, so the simulation lets it split and rejoin with no saddle, beside any path that has one. DFT didn't test that.", "reaction_energy_eV": {"rev-vdW-DF2": -0.68, "r²SCAN+rVV10": -0.75, "optB88-vdW": -0.67, "RPBE": -0.64}}, {"step": "H* + O* → OH*", "rev-vdW-DF2": [0.39, 1.27, 0.4, 2.7, 4.3], "r²SCAN+rVV10": [0.43, 1.38, -0.8, 1.6, 3.4], "optB88-vdW": [0.38, 1.32, -0.2, 2.2, 3.9], "RPBE": [0.34, 1.34, -0.4, 2.0, 3.7], "bonds_at_the_saddle": "O–H 1.42 Å", "log10_prefactor": 13.8}, {"step": "OH* + H* → H2O*", "rev-vdW-DF2": [0.83, 1.33, -0.3, 2.0, 3.7], "r²SCAN+rVV10": [0.91, 1.45, -1.6, 1.0, 2.8], "optB88-vdW": [0.84, 1.39, -0.9, 1.5, 3.3], "RPBE": [0.77, 1.46, -1.8, 0.8, 2.7], "bonds_at_the_saddle": "O–H 1.33 Å", "log10_prefactor": 13.7}, {"step": "H2O* → H2O(g)", "rev-vdW-DF2": [0.84, 0.84, 6.6, 8.0, 9.0], "r²SCAN+rVV10": [1.0, 1.0, 4.9, 6.6, 7.8], "optB88-vdW": [0.83, 0.83, 6.7, 8.1, 9.0], "RPBE": [0.41, 0.41, 11.2, 11.8, 12.2], "log10_prefactor": 15.4}]}]}, "competing_reactions": {"fastest_steps_of_each_reactant_and_ligand": {"Ru(Me-amd)2(CO)2*": [{"step": "Ru(Me-amd)2(CO)2* → Ru(Me-amd)(CO)2* + Me-amd*", "values": "as above"}, {"step": "Ru(Me-amd)2(CO)2* → Ru(Me-amd)2(CO)* + CO*", "note": "Its top is the highest of several saddles.", "rev-vdW-DF2": [-1.06, 0.45, 8.1, 8.9, 9.5], "r²SCAN+rVV10": [-1.11, 0.54, 7.1, 8.1, 8.8], "optB88-vdW": [-1.07, 0.48, 7.8, 8.7, 9.3], "RPBE": [-1.18, 0.49, 7.6, 8.5, 9.2], "bonds_at_the_saddle": "Ru–C 3.23 Å", "log10_prefactor": 12.9}, {"step": "Ru(Me-amd)2(CO)2* → Ru(CH3NC(CH3)NCH2)(Me-amd)(CO)2* + H*", "note": "Its top is the highest of several saddles.", "rev-vdW-DF2": [-0.29, 0.73, 7.2, 8.3, 9.1], "r²SCAN+rVV10": [-0.34, 0.82, 6.3, 7.6, 8.5], "optB88-vdW": [-0.24, 0.87, 5.8, 7.1, 8.1], "RPBE": [-0.15, 0.93, 5.2, 6.6, 7.7], "bonds_at_the_saddle": "C–H 1.58 Å", "log10_prefactor": 14.8}, {"step": "Ru(Me-amd)2(CO)2* → Ru(Me-amd)2(CO)2(g)", "rev-vdW-DF2": [5.67, 5.67, -35.4, -24.9, -17.5], "r²SCAN+rVV10": [6.44, 6.44, -43.6, -31.6, -23.3], "optB88-vdW": [5.54, 5.54, -34.1, -23.8, -16.6], "RPBE": [1.88, 1.88, 4.9, 8.4, 10.8], "log10_prefactor": 25.0}], "O2*": [{"step": "O2* → 2 O*", "rev-vdW-DF2": [-3.57, 0.0, 13.0, 13.0, 13.0], "r²SCAN+rVV10": [-3.83, 0.02, 12.8, 12.9, 12.9], "optB88-vdW": [-3.57, 0.0, 13.0, 13.1, 13.1], "RPBE": [-3.41, 0.0, 13.0, 13.1, 13.1], "bonds_at_the_saddle": "O–O 1.51 Å", "log10_prefactor": 13.1}, {"step": "O2* → O2(g)", "rev-vdW-DF2": [2.83, 2.83, -13.4, -8.3, -4.7], "r²SCAN+rVV10": [2.8, 2.8, -13.1, -8.0, -4.4], "optB88-vdW": [2.86, 2.86, -13.8, -8.6, -4.9], "RPBE": [2.23, 2.23, -7.0, -3.0, -0.2], "log10_prefactor": 16.6}], "H2*": [{"step": "H2* → 2 H*, with no saddle by assumption", "values": "as above"}, {"step": "H2* → 2 H*", "rev-vdW-DF2": [-0.68, 0.11, 12.3, 12.5, 12.6], "r²SCAN+rVV10": [-0.75, 0.07, 12.7, 12.8, 12.8], "optB88-vdW": [-0.67, 0.12, 12.1, 12.3, 12.4], "RPBE": [-0.64, 0.13, 12.1, 12.2, 12.4], "bonds_at_the_saddle": "H–H 1.23 Å", "log10_prefactor": 13.4}, {"step": "H2* → H2(g)", "values": "as above"}], "Me-amd*": [{"step": "Me-amd* → CH3NC(CH3)NCH2* + H*", "values": "as above"}, {"step": "Me-amd* + O* → CH3NC(CH3)NCH2* + OH*", "rev-vdW-DF2": [0.23, 1.62, -3.4, -0.7, 1.3], "r²SCAN+rVV10": [0.24, 1.64, -3.6, -0.8, 1.1], "optB88-vdW": [0.27, 1.71, -4.4, -1.5, 0.5], "RPBE": [0.25, 1.95, -6.9, -3.6, -1.2], "bonds_at_the_saddle": "C–H 1.51 Å, H–O 1.15 Å", "log10_prefactor": 13.6}], "CO*": [{"step": "CO* → C* + O*", "rev-vdW-DF2": [-0.33, 0.89, 3.5, 5.1, 6.2], "r²SCAN+rVV10": [-0.4, 0.94, 3.0, 4.7, 5.9], "optB88-vdW": [-0.28, 0.9, 3.3, 5.0, 6.1], "RPBE": [-0.35, 0.93, 3.1, 4.8, 6.0], "bonds_at_the_saddle": "C–O 1.93 Å", "log10_prefactor": 13.0}, {"step": "CO* → CO(g)", "values": "as above"}]}, "the_precursor_alone": {"about": "One dose and purge of the precursor on the clean face at 400 °C, in rev-vdW-DF2's simulation.", "gases_given_off_less_taken_up_per_nm2": {"H2(g)": 35, "CO(g)": 20, "HCN(g)": 17, "CH3NC(CH3)NCH2(g)": 11, "Ru(Me-amd)2(CO)2(g)": -9.9, "N2(g)": 0.1, "CO2(g)": 0.014}, "left_on_each_nm2": {"C2*": 8.6}, "doubt": "For its gases to leave at 400 °C, the model's crowding has to weaken their binding: CH3NC(CH3)NCH2's by at least 1.1 eV. On a real face they may stay, or react in another way.", "one_of_its_routes": "Ru(Me-amd)2(CO)2(g) → Ru(s) + 2 CH3NC(CH3)NCH2(g) + 2 CO(g) + H2(g)", "steps": [{"step": "Ru(Me-amd)2(CO)2(g) → Ru(Me-amd)2(CO)2*", "values": "as above"}, {"step": "Ru(Me-amd)2(CO)2* → Ru(Me-amd)(CO)2* + Me-amd*", "values": "as above"}, {"step": "Ru(Me-amd)(CO)2* → Ru(Me-amd)(CO)* + CO*", "values": "as above"}, {"step": "Ru(Me-amd)(CO)* → Ru(Me-amd)* + CO*", "values": "as above"}, {"step": "Ru(Me-amd)* → Ru* + Me-amd*", "values": "as above"}, {"step": "Me-amd* → CH3NC(CH3)NCH2* + H*", "times": "2", "values": "as above"}, {"step": "CH3NC(CH3)NCH2* → CH3NC(CH3)NCH2(g)", "times": "2", "values": "as above"}, {"step": "CO* → CO(g)", "times": "2", "values": "as above"}, {"step": "2 H* → H2*, with no saddle by assumption", "values": "as above"}, {"step": "H2* → H2(g)", "values": "as above"}, {"step": "Ru* → Ru(s)", "values": "as above"}]}, "by_thermodynamics": {"about": "Each reactant's most favourable overall reaction by itself or with the film, whatever its rate, among the calculated solids and this network's gases, by rev-vdW-DF2's free energy at 300 °C.", "Ru(Me-amd)2(CO)2": {"reaction": "Ru(Me-amd)2(CO)2(g) → Ru(s) + 9/2 C(s) + CO2(g) + 2 N2(g) + 9/2 CH4(g)", "electronic energy, and free energy at 200, 300 and 400 °C with each gas at 1 bar, in eV": {"rev-vdW-DF2": [-3.36, -7.7, -8.5, -9.28], "r²SCAN+rVV10": [-3.4, -7.74, -8.54, -9.33], "optB88-vdW": [-3.38, -7.72, -8.52, -9.3], "RPBE": [-4.24, -8.58, -9.38, -10.17]}, "agreement": "The functionals agree on the sign at 300 °C, where they differ by up to 0.88 eV, or 10% of its mean size."}, "O2": {"reaction": "Ru(s) + O2(g) → RuO2(s)", "electronic energy, and free energy at 200, 300 and 400 °C with each gas at 1 bar, in eV": {"rev-vdW-DF2": [-3.52, -2.56, -2.37, -2.18], "r²SCAN+rVV10": [-3.73, -2.77, -2.58, -2.4], "optB88-vdW": [-3.79, -2.83, -2.64, -2.45], "RPBE": [-2.5, -1.54, -1.35, -1.16]}, "agreement": "The functionals agree on the sign at 300 °C, where they differ by up to 1.29 eV, or 58% of its mean size."}, "H2": "none"}, "decomposition_in_the_gas": {"method": "Single points in Gaussian bases in our DFT code, on PBE0-D3(BJ) structures, for the single steps that a search with the learned potential OrbMol-v2 found likeliest. Saddles have transition-state theory's rates, and bonds that break without one a ceiling, from rejoining at every collision. The rates are for 10 Pa of the vapour in 100 Pa of N2, and are forward ones alone, so less is lost where the products rejoin. Surfaces, chains and routes of several steps aren't counted, and can be far faster. Against 5 measured rates of silanes' and aluminium alkyls' eliminations at high pressure, the rates were off by a mean factor of 18.1 in ωB97M-V, 19.8 in PBE0-D3(BJ) and 86.0 in r²SCAN-D4. As free-energy barriers, in ωB97M-V, 8 differences between them of over 0.2 eV (0.68 on average) were 29% off, and 100% had the right sign. So ωB97M-V missed our pass mark (tenfold, with differences under 50% off and 85% right in sign). No transition metal's rate was checked, nor the slowing at low pressure. These rates aren't in the simulation.", "Ru(Me-amd)2(CO)2": {"fastest_at_400_°C": "Ru(Me-amd)2(CO)2 → Ru(Me-amd)2(CO) + CO", "log10 of a ceiling on the calculated channels' forward rate per second at 200, 300 and 400 °C": {"ωB97M-V": [0.5, 3.6, 5.7], "PBE0-D3(BJ)": [-1.7, 1.6, 4.0], "r²SCAN-D4": [-1.7, 2.1, 3.8], "ωB97M(2)": [-1.5, 2.0, 4.4], "CCSD(T)": [-0.5, 2.7, 5.0]}}, "O2": {"fastest_at_400_°C": "O2 → 2 O", "log10 of a ceiling on the calculated channels' forward rate per second at 200, 300 and 400 °C": {"ωB97M-V": [-48.3, -38.7, -32.0], "PBE0-D3(BJ)": [-49.1, -39.4, -32.5], "r²SCAN-D4": [-51.4, -41.2, -34.1], "ωB97M(2)": [-47.9, -38.4, -31.7], "CCSD(T)": [-45.8, -36.6, -30.2]}}, "H2": {"fastest_at_400_°C": "H2 → 2 H", "log10 of a ceiling on the calculated channels' forward rate per second at 200, 300 and 400 °C": {"ωB97M-V": [-39.8, -31.6, -25.8], "PBE0-D3(BJ)": [-38.0, -30.1, -24.5], "r²SCAN-D4": [-39.4, -31.3, -25.6], "ωB97M(2)": [-39.8, -31.6, -25.8], "CCSD(T)": [-40.2, -31.9, -26.1]}}}}, "simulated_growth": {"about": "Simulated every 25 °C. Growth is the metal's atoms a nm² in the last cycle, and counts from 0.15. It's unlimited, as in chemical vapour deposition, if it's over 30 or if a dose of the precursor by itself still deposits over a quarter as much after 200 to 1,900 s of it, on the shared steps, which lack any traps or routes that this cycle's add. That deposit may then still be changing, by tenfold or more. What one reactant deposits otherwise is named at about that share, and etching is a net loss of the metal. Such rates assume an endless supply of gas. Self-limited growth needn't be saturated, since the cycle may clear the residues that stop a reactant by itself. A window is where growth is self-limited, the metal's share of the deposit is within 9 at.% of the film's, the precursor doesn't go on depositing with its residues, and no foreign solid is named. One is named only if it's favoured at the end of every dose (in unlimited growth, of the precursor's), among the elements and the incomplete set of compounds, nearly all binary, that were calculated. The face also has to hold over one atom a nm² of each of its foreign elements, even if only in whole ligands, so a solid may be favoured within a window too. Of several, the one that gains most for each of its atoms is named, though another may be more stable. Wherever growth passed those tests as self-limited, up to five cycles were also run with the precursor's dose 100 times as long, and likewise with that of any co-reactant with Al or Zn. The precursor's part of a deposit is its metal, and that co-reactant's is all the rest. Unless that part was then under 4.5 atoms a nm², or under 7.5 times the usual growth, whole runs followed with the dose 10 and 100 times as long, and one that swings gives its mean. A rise from one length to the next is steep if each usual dose's length adds over 0.15 atoms a nm², and over a quarter of the usual growth. Growth doesn't count as self-limited where that part passes 45 atoms a nm² (80 for the precursor on a metal, with a co-reactant of Si or B, or with one of Al or Zn where the precursor alone deposits under 0.15) with or after a steep rise, even if it then levels off. Where the hundredfold dose gave under 45, but over 13.5 and over 22.5 times the usual growth, a dose 1,000 times as long was run too, which counts only if its own rise is steep. All those runs start from the clean face, which a longer dose can poison sooner, so a rise can be missed. The amounts are given up to 400 °C, and not for the further runs. All four functionals put every checked deposition from a halide, a carbonyl or RuO4 too far uphill, by about half of its enthalpy's mean size, so a lack of growth, or etching, may be false even where they agree.", "doubt": "In the model all sites are alike, and each fragment and top has the best place that was found, so on this face every site can act as the step's edge, and the terraces have no paths of their own. As the precursor lands, a ligand already lets go of much of its hold on the metal, so its binding includes that, and its first barriers aren't those of the whole molecule. Whether a search finds such a form is partly chance, and can make similar precursors' binding differ by over 2 eV. The precursor's carbon has no sink in the model's main runs, so any that stays shuts the face, and limits the growth by assumption. A lack of deposition by the precursor alone, or a window's upper end, is therefore no sign that it's stable. In the other limit, if its carbon can also become graphite with no barrier, which may be too easy, the precursor alone first goes on depositing at 125 °C in rev-vdW-DF2. Only bare C atoms and chains become graphite, so any other fragments can jam the face, and delay that by over 100 K. RuO2 or RuO3 leaves as fast as its vapour pressure in the model allows at 550 to 650 °C in rev-vdW-DF2; 600 to 650 °C in r²SCAN+rVV10; 525 to 650 °C in optB88-vdW; 400 to 575 °C in RPBE. That rate is an upper bound, and the pressure can be several powers of ten off, so any etching, onset or end of growth there is unsure. Growth counts as self-limited at 125 and 250 to 500 °C in optB88-vdW, though it's unlimited at a lower temperature. Only thresholds tell the two apart, so it may still rise in step with the dose. Growth counts as self-limited at 200 to 275 °C in rev-vdW-DF2, but may not be saturated, since at up to 100 K less the deposit rises steeply with a longer dose. Up to 400 °C the film is etched as RuO4 in only some functionals (300 to 400 °C in RPBE), so that may be their error. Whether rev-vdW-DF2 has a window rests on which adsorbates are assumed to crowd each other.", "rev-vdW-DF2": {"outcomes": {"50 °C": "no growth of Ru", "75 to 100 °C": "self-limited growth", "125 to 175 °C": "growth; the deposit rises steeply with a longer dose of Ru(Me-amd)2(CO)2, to several layers", "200 to 500 °C": "self-limited growth", "525 to 650 °C": "etching"}, "°C": [100, 150, 200, 250, 300, 350, 400], "Ru in a cycle": [1.1, 7.8, 10, 15, 14, 12, 9.7], "Ru from the precursor alone, with no sink for its carbon": [0.029, 0.012, 0.0051, 0.007, 0.012, 0.015, 0.028], "Ru from the precursor alone, if its residues can form solids, and its carbon graphite, with no barrier": [0.067, 5.2, 15, 44, 110, 280, 640], "atoms a nm² in a cycle with longer doses of Ru(Me-amd)2(CO)2": {"75 °C": {"times as long": [1, 10, 100], "Ru": [0.22, 3.1, 6.2]}, "125 °C": {"times as long": [1, 10, 100], "Ru": [2.7, 25, 78]}, "150 °C": {"times as long": [1, 10, 100], "Ru": [7.8, 42, 120]}, "175 °C": {"times as long": [1, 10, 100], "Ru": [8.8, 40, 84]}}, "still_changing_in_the_last_cycle": "50 °C", "earlier_cycles_that_did_grow_where_the_last_doesn't,_if_ten_or_more": {"50 °C": 27}, "C left in broken ligands by its first dose": [10, 11, 12, 16, 17, 17, 17], "at_50_°C_where_the_cycles_give_no_growth": {"left_on_each_nm2": {"H*": 6.0, "O*": 4.6, "CH3CNC*": 3.0, "CHCNC*": 1.2}, "most_limiting_step": "H* + O* → OH*, in the dose and purge of H2. Its barrier on the bare face is 1.27 eV. Made ten times faster both ways, it raises the growth a few cycles later from 0.053 to 0.14, the most of 22 tried that pile up no residue. Over the last 20 of 200 more cycles the mean growth is 0.13 with that haste, and 0.053 without."}}, "r²SCAN+rVV10": {"outcomes": {"50 to 125 °C": "no growth of Ru", "150 to 525 °C": "self-limited growth", "550 to 650 °C": "etching"}, "°C": [100, 150, 200, 250, 300, 350, 400], "Ru in a cycle": [0.12, 0.73, 6.9, 15, 10, 7.8, 6.6], "Ru from the precursor alone, with no sink for its carbon": [0, 0.027, 0.0097, 0, 0, 0, 0], "Ru from the precursor alone, if its residues can form solids, and its carbon graphite, with no barrier": [0, 0.17, 13, 38, 130, 350, 860], "atoms a nm² in a cycle with longer doses of Ru(Me-amd)2(CO)2": {"150 °C": {"times as long": [1, 10, 100], "Ru": [0.73, 4.2, 16]}}, "still_changing_in_the_last_cycle": "75 °C", "earlier_cycles_that_did_grow_where_the_last_doesn't,_if_ten_or_more": {"100 °C": 10, "125 °C": 15}, "C left in broken ligands by its first dose": [10, 11, 12, 17, 18, 18, 18], "at_125_°C_where_the_cycles_give_no_growth": {"left_on_each_nm2": {"H*": 6.0, "CHCNC*": 3.3, "O*": 2.9, "CN*": 0.74}, "most_limiting_step": "CH3NC(CH3)NCH2* → CH3NC(CH3)NCH2(g), in the dose and purge of Ru(Me-amd)2(CO)2. Its barrier on the bare face is 4.12 eV. Made ten times faster both ways, it raises the growth a few cycles later from 0.15 to 2, the most of 28 tried that pile up no residue. Over the last 20 of 200 more cycles the mean growth is 2 with that haste, and 0.15 without."}}, "optB88-vdW": {"outcomes": {"50 to 75 °C": "self-limited growth", "100 °C": "unlimited growth, with solid C favoured", "125 °C": "self-limited growth", "150 to 225 °C": "unlimited growth, with solid C favoured", "250 to 500 °C": "self-limited growth", "525 to 650 °C": "etching"}, "°C": [100, 150, 200, 250, 300, 350, 400], "Ru in a cycle": [39, 56, 55, 23, 16, 13, 11], "Ru from the precursor alone, with no sink for its carbon": [0, 0, 0.017, 0.017, 0.023, 0.023, 0.029], "Ru from the precursor alone, if its residues can form solids, and its carbon graphite, with no barrier": [0, 0, 110, 700, 3100, 8400, 18000], "atoms a nm² in a cycle with longer doses of Ru(Me-amd)2(CO)2": {"50 °C, where a longer dose's amounts are still changing": {"times as long": [1, 10, 100, 1000], "Ru": [0.37, 1.3, 39, 0.032]}}, "still_changing_in_the_last_cycle": "50 °C", "C left in broken ligands by its first dose": [10, 14, 17, 18, 18, 17, 17]}, "RPBE": {"outcomes": {"50 °C": "no growth of Ru, with solid RuO2 favoured", "75 °C": "no growth of Ru", "100 to 175 °C": "unlimited growth", "200 °C": "growth; the deposit rises steeply with a longer dose of Ru(Me-amd)2(CO)2, to several layers", "225 to 275 °C": "unlimited growth", "300 to 650 °C": "etching"}, "°C": [100, 150, 200, 250, 300, 350, 400], "Ru in a cycle": [0.22, 0.84, 19, 94, -140, -2800, -22000], "Ru from the precursor alone, with no sink for its carbon": [0.059, 0.75, 1.9, 1.9, 0.2, 0.12, 0.086], "Ru from the precursor alone, if its residues can form solids, and its carbon graphite, with no barrier": [0.06, 1.4, 5.0, 21, 9.0, 0.61, 0.086], "atoms a nm² in a cycle with longer doses of Ru(Me-amd)2(CO)2": {"200 °C": {"times as long": [1, 10, 100], "Ru": [19, 170, 740]}}, "C left in broken ligands by its first dose": [12, 11, 3.8, 3.9, 4.1, 4.6, 6.7], "at_75_°C_where_the_cycles_give_no_growth": {"left_on_each_nm2": {"O*": 9.3, "Ru(CH3NC(CH3)NCH2)*": 2.6, "H*": 1.6, "OH*": 0.44}, "most_limiting_step": "Ru(CH3NC(CH3)NCH2)* → Ru* + CH3NC(CH3)NCH2*, in the dose and purge of H2. Its barrier on the bare face is 1.08 eV. Made ten times faster both ways, it raises the growth a few cycles later from 0.057 to 0.23, the most of 19 tried that pile up no residue. Over the last 20 of 200 more cycles the mean growth is 0.23 with that haste, and 0.057 without. It makes a bare adatom, which real growth may not need."}}, "rev-vdW-DF2, if every adsorbate crowds every other": {"50 to 225 °C": "no growth of Ru, with solid RuO2 favoured", "250 to 500 °C": "unlimited growth, with solid C favoured", "525 to 650 °C": "etching"}}, "one_simulated_cycle": {"about": "Cycle 4 of rev-vdW-DF2's simulation at 250 °C, on each nm². Only the largest amounts are given.", "doses": [{"dose": "Ru(Me-amd)2(CO)2", "gases_given_off_less_taken_up": {"H2(g)": 38, "CO(g)": 29, "CH3NC(CH3)NCH2(g)": 22, "Ru(Me-amd)2(CO)2(g)": -15, "HCN(g)": 14, "N2(g)": 0.36}, "left_after_its_purge": {"C2*": 7.7, "O*": 1.7, "CN*": 0.73}}, {"dose": "O2", "gases_given_off_less_taken_up": {"O2(g)": -24, "CO2(g)": 16}, "left_after_its_purge": {"O*": 16, "NO*": 0.64, "N*": 0.084}}, {"dose": "H2", "gases_given_off_less_taken_up": {"H2(g)": -16, "H2O(g)": 16}, "left_after_its_purge": {"O*": 1.3, "N*": 0.73}}]}, "simulated_window_up_to_400_°C": {"rev-vdW-DF2": "75 to 100 and 200 to 400 °C", "r²SCAN+rVV10": "150 to 400 °C", "optB88-vdW": "50 to 75, 125 and 250 to 400 °C", "RPBE": "none", "agreement": "The functionals disagree on whether there is one.", "rev-vdW-DF2, if every adsorbate crowds every other": "none", "what the precursor's own deposition leaves of each window if its carbon can also become graphite with no barrier": {"rev-vdW-DF2": "75 to 100 °C", "r²SCAN+rVV10": "150 °C", "optB88-vdW": "50 to 75 and 125 °C"}, "caveat": "Within rev-vdW-DF2's window, a long dose of the precursor by itself favours solid C. It might go on decomposing on that solid, which the model can't show, so a real window may end far lower.", "solids_within_a_cycle": "At 250 °C rev-vdW-DF2 favours solid C after Ru(Me-amd)2(CO)2, by 0.62 eV an atom; and RuO2 after O2, by 0.72 eV an atom. The model keeps such atoms on top, for another dose to remove, so a real film may be less pure, or that solid."}}